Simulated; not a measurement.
{"material": "amorphous SiO₂/largely crystalline HfO₂ with an oxide layer of 50% Ca and 50% Ga", "family": "dipole layers between amorphous silica and largely crystalline hafnia", "design": {"dopant": "Ca", "codopant": "Ga", "share": 50}, "added_cations_1e14_per_cm2": {"Ca": 3.63, "Ga": 3.63}, "method": "Learned potentials made this structure. NEP89 quenched the two films, and PET-MAD relaxed them, and then, with every mass set to 25 u, melted the middle of the stack at 5000 K, held it at 3200 K for 4.5 ps, cooled it to 1400 K in 9 ps and then to 100 K, and relaxed it. r²SCAN at 500 eV (PAW, Γ point, dipole correction) then relaxed it for up to 12 steps, towards 0.12 eV/Å. Atoms tagged 0 stayed where the potentials put them, and those tagged 2 moved as one body. The undoped stacks' and crystalline oxides' values were calculated beforehand in the DFT code, with the same PAW files. A threshold shift is the vacuum step of a blank, which is the same stack with a layer of HfO₂, less this stack's.", "check_against_measurements": "This method missed its check: for six elements, differences between mean shifts were 0.32 V off, where 0.25 was allowed and predicting no change gives 0.44. That supports a large change's direction, and not its size. The other quantities are unchecked. No measured shift was compared for Ca. No measured shift was compared for Ga.", "limits": "There is no silicon channel, gate metal or fixed charge, and the layer was put at the interface by hand. The potentials have no explicit long-range electrostatics. PET-MAD's energies favour large dipoles more than r²SCAN's do, so it probably exaggerates differences between layers. The slab's free faces can set its gap. The melt's height is fixed by an assumed volume for each oxide, which the added thickness mostly repeats.", "note": "This is one small glass. Its step scatters from glass to glass by 0.6 to 1.2 V, depending on the layer, so only the mean of many is a prediction. A state's shares are as the DFT code divides it among the atoms, and another division would give other shares.", "zero_of_the_shifts": "The blank only adds HfO₂ to HfO₂, which should shift nothing, yet its vacuum step lies 0.26 ± 0.05 V from that of the stack with no layer, for an unknown cause. So the zero of these shifts is unsure by about that much, and those from the blank were mostly more negative than the measured ones.", "threshold_shift_of_all_cells_V": {"mean": -0.454, "standard_error": 0.081, "cells": 127, "mean_from_the_stack_with_no_layer": -0.193}, "r2SCAN": {"vacuum_step_hafnia_less_silica_eV": -1.484, "slab_gap_eV": 4.382, "highest_filled_state_shares": {"O": 0.94, "Si": 0.04, "Hf": 0.0, "Ca": 0.03, "Ga": 0.0}, "lowest_empty_state_shares": {"O": 0.4, "Si": 0.0, "Hf": 0.59, "Ca": 0.0, "Ga": 0.0}, "threshold_shift_V": 0.486, "largest_force_left_eV_per_angstrom": 0.092, "dopants": {"Ca": {"effective_coordination_number": 5.25, "oxygen_bond_angstrom": 2.386, "share_of_its_oxygens_on_Si": 0.59, "share_of_its_oxygens_on_Hf": 0.59}, "Ga": {"effective_coordination_number": 4.12, "oxygen_bond_angstrom": 1.87, "share_of_its_oxygens_on_Si": 0.21, "share_of_its_oxygens_on_Hf": 0.71}}, "Si_O_Si_bridges": 43, "oxygens_on_one_Si": 10, "O_O_bonds": 0}, "structure_from_the_learned_potentials": {"cell_angstrom": [10.5, 10.5, 29.0], "elements": "O O Si Si Si Si O Si O O O Si O O O O O O O O Si Si Si Si O O O O O O O Si O O O O O O Si O Si O O O Si Si Si Si O O Si Si Si O O O Si O O O O O O Si Si Si O O O O O O Hf O O O Hf O Hf O O Hf Hf O Hf O O O O Hf O Hf Hf O O O O O O O O O O O O O O O O Hf O O Hf Hf O Hf O O O O Hf Hf Hf O Hf Hf Hf Hf O O O O O O Hf O O O O Hf Hf O O Hf O O Ca O Ca Ca O O O Ga Ga Ca Ga Ga O O O O", "tags": "010000111110011101010010010000100010011011011011111011111011000100110000112111222221222122211122112221212111111212222112121212211211222112112121111111111111111111", "positions_angstrom": [[1.488, 1.186, 7.258], [2.838, 0.603, 12.765], [5.208, 3.607, 6.602], [2.001, 6.512, 8.823], [0.108, 1.765, 7.953], [2.524, 10.424, 7.032], [3.18, 3.196, 11.948], [9.465, 0.928, 13.537], [2.647, 5.711, 12.3], [5.245, 6.595, 15.146], [10.313, 2.675, 17.714], [10.142, 4.735, 8.253], [2.964, 9.984, 8.551], [8.302, 0.991, 10.388], [4.952, 9.556, 10.516], [4.298, 9.319, 15.129], [0.076, 7.246, 5.459], [7.08, 5.361, 13.652], [6.92, 10.474, 6.471], [7.569, 9.122, 11.121], [5.449, 0.636, 6.805], [6.545, 5.991, 6.744], [3.849, 4.678, 11.961], [3.738, 6.014, 6.467], [5.057, 3.62, 8.219], [8.209, 5.915, 11.407], [7.717, 6.801, 5.988], [5.443, 2.107, 6.125], [2.614, 6.814, 5.635], [1.752, 9.341, 6.1], [2.16, 7.215, 10.258], [5.653, 4.68, 9.282], [9.348, 0.839, 7.443], [1.266, 7.563, 7.827], [8.957, 3.308, 11.481], [9.539, 5.99, 7.432], [3.376, 6.123, 8.052], [0.651, 7.576, 12.477], [8.201, 4.483, 10.68], [9.103, 8.836, 6.574], [6.05, 8.976, 11.598], [0.129, 1.926, 9.6], [10.342, 3.314, 7.472], [9.792, 9.889, 13.476], [5.707, 5.187, 14.51], [9.23, 7.217, 6.388], [3.737, 1.689, 11.976], [6.232, 0.873, 13.544], [10.093, 9.567, 10.186], [9.04, 4.526, 9.345], [9.533, 1.939, 10.822], [4.172, 0.146, 9.43], [2.108, 7.178, 11.901], [0.47, 5.41, 17.981], [6.08, 7.415, 12.153], [8.332, 7.563, 13.604], [7.461, 6.6, 12.666], [7.96, 9.428, 8.668], [3.647, 1.308, 10.384], [5.67, 8.032, 19.245], [6.523, 4.466, 6.176], [3.907, 4.44, 6.039], [3.986, 0.092, 6.285], [8.56, 9.868, 10.093], [1.427, 7.761, 6.21], [8.323, 10.082, 7.241], [6.742, 3.972, 10.25], [4.528, 5.037, 10.485], [5.176, 6.732, 6.277], [1.083, 5.178, 8.863], [6.45, 5.825, 8.395], [5.37, 0.556, 8.424], [7.633, 1.483, 19.328], [7.312, 3.127, 18.103], [7.47, 4.244, 21.719], [9.125, 4.341, 16.215], [1.022, 1.942, 16.189], [7.428, 5.716, 17.912], [7.47, 8.025, 23.098], [0.475, 6.778, 21.517], [3.97, 4.249, 21.729], [5.72, 5.36, 22.002], [3.968, 8.028, 23.104], [8.887, 8.138, 19.049], [5.72, 0.116, 22.011], [0.47, 4.248, 21.728], [9.22, 1.479, 23.491], [2.722, 1.281, 15.545], [2.219, 1.484, 23.498], [3.97, 2.78, 23.122], [5.72, 1.481, 23.488], [0.476, 6.93, 19.403], [7.287, 6.986, 19.455], [9.192, 2.867, 19.843], [2.22, 9.176, 23.535], [2.22, 3.928, 23.541], [4.741, 2.941, 18.344], [0.76, 6.498, 15.172], [9.216, 3.924, 23.54], [0.473, 9.502, 21.718], [3.962, 1.53, 21.535], [3.458, 8.045, 17.64], [2.218, 6.733, 23.482], [0.683, 0.356, 17.629], [7.468, 1.526, 21.533], [9.331, 0.279, 19.798], [5.931, 4.131, 15.747], [3.795, 5.445, 17.758], [8.985, 8.731, 15.965], [5.687, 4.539, 17.778], [7.834, 1.301, 13.55], [3.958, 6.778, 21.518], [9.387, 9.541, 17.705], [0.472, 8.026, 23.103], [5.722, 9.172, 23.53], [2.22, 0.122, 22.016], [7.47, 9.499, 21.712], [3.827, 0.277, 17.797], [10.02, 1.7, 14.858], [3.968, 9.503, 21.718], [2.236, 9.434, 18.315], [0.47, 2.779, 23.123], [3.949, 1.539, 19.379], [9.221, 6.729, 23.47], [0.387, 1.701, 19.406], [9.22, 5.36, 22.002], [2.22, 5.366, 22.007], [3.943, 6.955, 19.317], [5.622, 5.491, 19.802], [5.723, 3.926, 23.541], [9.246, 5.678, 19.89], [2.169, 0.362, 19.876], [5.718, 6.732, 23.469], [0.472, 1.531, 21.536], [7.47, 2.777, 23.119], [2.176, 5.602, 19.826], [7.98, 0.519, 17.57], [9.219, 9.169, 23.528], [1.714, 3.864, 16.313], [9.046, 4.293, 18.319], [9.221, 0.116, 22.011], [6.042, 9.822, 13.05], [7.468, 6.772, 21.514], [10.267, 8.08, 14.354], [5.874, 1.027, 15.136], [3.082, 8.379, 12.42], [0.975, 9.861, 11.704], [10.28, 1.397, 12.177], [7.784, 2.451, 15.9], [3.066, 7.166, 15.659], [0.611, 8.296, 17.882], [4.72, 4.659, 13.325], [2.226, 8.133, 19.853], [2.994, 9.581, 13.848], [0.265, 5.059, 16.057], [6.619, 8.412, 15.07], [2.231, 4.439, 18.215], [4.27, 0.458, 16.0], [2.158, 2.794, 19.071], [1.547, 9.007, 14.799], [5.278, 1.727, 12.56], [5.791, 0.726, 19.862]]}, "structure_after_r2SCAN": {"cell_angstrom": [10.5, 10.5, 29.0], "elements": "O O Si Si Si Si O Si O O O Si O O O O O O O O Si Si Si Si O O O O O O O Si O O O O O O Si O Si O O O Si Si Si Si O O Si Si Si O O O Si O O O O O O Si Si Si O O O O O O Hf O O O Hf O Hf O O Hf Hf O Hf O O O O Hf O Hf Hf O O O O O O O O O O O O O O O O Hf O O Hf Hf O Hf O O O O Hf Hf Hf O Hf Hf Hf Hf O O O O O O Hf O O O O Hf Hf O O Hf O O Ca O Ca Ca O O O Ga Ga Ca Ga Ga O O O O", "tags": "010000111110011101010010010000100010011011011011111011111011000100110000112111222221222122211122112221212111111212222112121212211211222112112121111111111111111111", "positions_angstrom": [[1.488, 1.186, 7.258], [2.799, 0.531, 12.647], [5.208, 3.607, 6.602], [2.001, 6.512, 8.823], [0.108, 1.765, 7.953], [2.524, 10.424, 7.032], [3.115, 3.155, 11.935], [9.428, 0.829, 13.418], [2.534, 5.631, 12.217], [5.353, 6.507, 15.074], [10.275, 2.567, 17.498], [10.142, 4.735, 8.253], [2.964, 9.984, 8.551], [8.303, 1.014, 10.353], [4.917, 9.536, 10.492], [4.275, 9.237, 15.026], [0.076, 7.246, 5.459], [7.049, 5.236, 13.415], [6.92, 10.474, 6.471], [7.564, 9.152, 11.107], [5.449, 0.636, 6.805], [6.545, 5.991, 6.744], [3.776, 4.638, 11.906], [3.738, 6.014, 6.467], [5.057, 3.62, 8.219], [8.271, 5.946, 11.291], [7.717, 6.801, 5.988], [5.443, 2.107, 6.125], [2.614, 6.814, 5.635], [1.752, 9.341, 6.1], [2.18, 7.244, 10.24], [5.653, 4.68, 9.282], [9.348, 0.839, 7.443], [1.266, 7.563, 7.827], [8.984, 3.321, 11.469], [9.539, 5.99, 7.432], [3.376, 6.123, 8.052], [0.601, 7.551, 12.385], [8.212, 4.474, 10.65], [9.103, 8.836, 6.574], [6.039, 8.938, 11.531], [0.15, 1.928, 9.591], [10.342, 3.314, 7.472], [9.735, 9.791, 13.322], [5.738, 5.107, 14.373], [9.23, 7.217, 6.388], [3.697, 1.663, 11.931], [6.205, 0.806, 13.45], [10.086, 9.582, 10.122], [9.0, 4.449, 9.284], [9.542, 1.952, 10.791], [4.172, 0.146, 9.43], [2.074, 7.135, 11.876], [0.44, 5.305, 17.754], [6.075, 7.362, 12.016], [8.278, 7.48, 13.542], [7.447, 6.554, 12.542], [7.96, 9.428, 8.668], [3.652, 1.339, 10.333], [5.625, 7.892, 19.027], [6.523, 4.466, 6.176], [3.907, 4.44, 6.039], [3.986, 0.092, 6.285], [8.556, 9.891, 10.077], [1.427, 7.761, 6.21], [8.323, 10.082, 7.241], [6.727, 3.99, 10.281], [4.485, 5.007, 10.455], [5.176, 6.732, 6.277], [1.083, 5.178, 8.863], [6.45, 5.825, 8.395], [5.37, 0.556, 8.424], [7.59, 1.379, 19.116], [7.285, 3.025, 17.909], [7.433, 4.116, 21.494], [9.095, 4.26, 16.0], [1.012, 1.819, 16.012], [7.403, 5.6, 17.694], [7.434, 7.897, 22.873], [0.438, 6.65, 21.291], [3.933, 4.122, 21.503], [5.684, 5.232, 21.777], [3.932, 7.9, 22.879], [8.826, 8.034, 18.863], [5.684, -0.012, 21.786], [0.433, 4.121, 21.503], [9.183, 1.351, 23.266], [2.72, 1.135, 15.373], [2.182, 1.356, 23.273], [3.933, 2.652, 22.897], [5.684, 1.353, 23.263], [0.439, 6.806, 19.188], [7.251, 6.857, 19.237], [9.168, 2.76, 19.634], [2.184, 9.048, 23.31], [2.183, 3.8, 23.316], [4.72, 2.778, 18.085], [0.758, 6.404, 14.991], [9.18, 3.796, 23.315], [0.436, 9.375, 21.493], [3.926, 1.403, 21.31], [3.388, 7.88, 17.42], [2.182, 6.606, 23.256], [0.662, 0.254, 17.439], [7.432, 1.398, 21.308], [9.301, 0.166, 19.573], [5.964, 4.001, 15.554], [3.772, 5.298, 17.528], [8.932, 8.657, 15.833], [5.664, 4.407, 17.571], [7.806, 1.224, 13.419], [3.921, 6.651, 21.293], [9.358, 9.461, 17.567], [0.435, 7.898, 22.878], [5.685, 9.044, 23.305], [2.183, -0.006, 21.791], [7.433, 9.371, 21.487], [3.811, 0.117, 17.637], [9.976, 1.574, 14.753], [3.932, 9.375, 21.493], [2.196, 9.293, 18.104], [0.433, 2.651, 22.898], [3.918, 1.414, 19.17], [9.184, 6.601, 23.245], [0.358, 1.595, 19.197], [9.183, 5.232, 21.777], [2.183, 5.238, 21.782], [3.906, 6.819, 19.09], [5.589, 5.348, 19.577], [5.686, 3.798, 23.316], [9.215, 5.563, 19.669], [2.132, 0.239, 19.664], [5.682, 6.604, 23.244], [0.435, 1.403, 21.31], [7.433, 2.649, 22.894], [2.143, 5.458, 19.597], [7.927, 0.417, 17.373], [9.182, 9.041, 23.303], [1.69, 3.744, 16.096], [9.016, 4.189, 18.103], [9.185, -0.012, 21.786], [5.997, 9.758, 12.986], [7.432, 6.644, 21.289], [10.228, 8.012, 14.267], [5.882, 0.948, 15.045], [3.066, 8.26, 12.505], [0.98, 9.805, 11.612], [10.285, 1.362, 12.121], [7.798, 2.347, 15.728], [3.112, 7.049, 15.403], [0.551, 8.192, 17.707], [4.62, 4.665, 13.281], [2.202, 7.999, 19.644], [2.917, 9.591, 13.833], [0.246, 4.943, 15.83], [6.624, 8.372, 14.993], [2.2, 4.323, 17.974], [4.293, 0.378, 15.885], [2.13, 2.664, 18.808], [1.454, 8.996, 14.748], [5.237, 1.69, 12.511], [5.758, 0.614, 19.651]]}, "run_times": ["melt and quench of 2 cells with the learned potential PET-MAD, 64 runs (162 atoms): 1,924 to 5,153 s each on 4 vCPUs (AMD EPYC, Intel Xeon).", "r²SCAN relaxation, 127 runs (162 atoms): 104 to 951 s each on 16 vCPUs (AMD EPYC, Intel Xeon).", "HSE06 single point, 4 runs (162 atoms): 453 to 1,264 s each on 16 vCPUs (AMD EPYC, Intel Xeon)."]}